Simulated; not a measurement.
{"material": "amorphous CaO on 4H-SiC", "family": "amorphous insulators on GaN and silicon carbide", "design": {"channel": "4H-SiC", "host": "Ca", "guest": null, "share": 0.2, "nitrogen": 0}, "what": "one periodic stack of amorphous CaO and 4H-SiC(0001), with two interfaces", "formula": "Ca52C120H24O64Si120", "method": "Quenched from the melt with the learned potential PET-MAD, and partly relaxed in r²SCAN with the channel's inner planes held. The barriers use this stack's line-up, HSE06 edges for the channel, and dielectric-dependent PBE0 edges for the vibrating glass. The channel is two mirrored halves, whose backs are capped with hydrogen and face each other across a gap.", "check_against_measurements": {"summary": "Barriers for holes were compared with 18 photoemission values from three groups, mostly of simple oxides on GaN. A change of insulator within one group's values was 0.63 eV off, against 1.03 eV for predicting no change, but among the metal oxides alone it was hardly better than predicting no change. Barriers for electrons failed the same check (1.6 eV off, no better than no change), and oxynitrides, the interface's own dipole and the other properties are unchecked.", "properties": {"barrier for holes": {"bar": "missed, with an error in a change of 0.63 eV, where 0.5 was allowed and predicting no change gives 1.03", "least_change_taken_as_resolved": "0.65 eV"}}, "failed": {"barrier for electrons": "an error in a change of 1.63 eV, against a bar of 0.50 and 1.60 for predicting no change"}}, "known_limit": "Against 12 measured cases on GaN and SiC, ten of this method's conduction edges were within about 0.8 eV, as often high as low. MgO's was about 3 eV too low, and that of an oxide of Al and Ti 1.5 eV too high. So a change in the barrier for electrons between insulators was no better than predicting none.", "caveats": ["By our own rule, a cell is partly crystallised if its cations' strongest Bragg peak is over half a perfect crystal's. Glassy ones have 0.15 to 0.4 of it, and some lie between.", "The hybrid's gaps of these glasses can miss those of real films by about 2 eV either way. Silica's is 9.9 eV against a measured 8.9 (Afanas'ev and Stesmans, 2000), and MgO's barriers on GaN are 2.3 eV for holes and 0.1 for electrons, against a measured 1.2 and 2.8 (Supardan and colleagues, 2019)."], "quench_ps": 13.8, "partly_crystallised": false, "strongest_bragg_peak_of_the_cations": 0.389, "barriers_ev": {"electrons": null, "holes": null}, "r2scan_gap_at_one_k_point_ev": 0.16, "largest_force_left_ev_angstrom": 0.275, "structure_from_learned_potential": {"lattice_angstrom": [[9.228, 5.328, 0.0], [-9.228, 5.328, 0.0], [0.0, 0.0, 56.063]], "sites_fractional": [["Si", 0.9973, 0.4965, 0.4878], ["Si", 0.1696, 0.8299, 0.4894], ["Si", 0.9979, 0.9992, 0.4894], ["Si", 0.1698, 0.3372, 0.4891], ["Si", 0.3321, 0.6644, 0.4899], ["Si", 0.3265, 0.1631, 0.4894], ["Si", 0.5039, 0.4984, 0.4902], ["Si", 0.6633, 0.832, 0.4891], ["Si", 0.501, 0.0025, 0.4894], ["Si", 0.6666, 0.3326, 0.4895], ["Si", 0.8357, 0.6661, 0.4902], ["Si", 0.8407, 0.1702, 0.4885], ["C", 0.1665, 0.664, 0.4775], ["C", 0.3335, 0.9993, 0.4779], ["C", 0.1635, 0.1664, 0.4777], ["C", 0.3382, 0.5018, 0.4781], ["C", 0.4975, 0.8335, 0.4781], ["C", 0.4981, 0.3297, 0.4782], ["C", 0.6686, 0.6669, 0.4783], ["C", 0.8319, 0.9987, 0.4777], ["C", 0.6696, 0.1672, 0.4781], ["C", 0.8313, 0.4993, 0.4775], ["C", 0.0024, 0.8332, 0.4785], ["C", 0.0031, 0.3341, 0.4767], ["Si", 0.1669, 0.6663, 0.4441], ["Si", 0.3333, 0.9998, 0.4442], ["Si", 0.166, 0.1666, 0.4442], ["Si", 0.3345, 0.5005, 0.4444], ["Si", 0.4992, 0.8332, 0.4443], ["Si", 0.4995, 0.3328, 0.4444], ["Si", 0.6669, 0.6665, 0.4445], ["Si", 0.8331, 0.9997, 0.4441], ["Si", 0.6671, 0.1668, 0.4442], ["Si", 0.8325, 0.5, 0.4441], ["Si", 0.0003, 0.8332, 0.4445], ["Si", 0.0007, 0.3333, 0.4436], ["C", 0.1667, 0.5, 0.4328], ["C", 0.3333, 0.8333, 0.4328], ["C", 0.1667, 1.0, 0.4328], ["C", 0.3333, 0.3333, 0.4328], ["C", 0.5, 0.6667, 0.4328], ["C", 0.5, 0.1667, 0.4328], ["C", 0.6667, 0.5, 0.4328], ["C", 0.8333, 0.8333, 0.4328], ["C", 0.6667, 1.0, 0.4328], ["C", 0.8333, 0.3333, 0.4328], ["C", 0.0, 0.6667, 0.4328], ["C", 0.0, 0.1667, 0.4328], ["Si", 0.1667, 0.5, 0.399], ["Si", 0.3333, 0.8333, 0.399], ["Si", 0.1667, 1.0, 0.399], ["Si", 0.3333, 0.3333, 0.399], ["Si", 0.5, 0.6667, 0.399], ["Si", 0.5, 0.1667, 0.399], ["Si", 0.6667, 0.5, 0.399], ["Si", 0.8333, 0.8333, 0.399], ["Si", 0.6667, 1.0, 0.399], ["Si", 0.8333, 0.3333, 0.399], ["Si", 0.0, 0.6667, 0.399], ["Si", 0.0, 0.1667, 0.399], ["C", 0.1667, 0.6667, 0.3877], ["C", 0.3333, 0.0, 0.3877], ["C", 0.1667, 0.1667, 0.3877], ["C", 0.3333, 0.5, 0.3877], ["C", 0.5, 0.8333, 0.3877], ["C", 0.5, 0.3333, 0.3877], ["C", 0.6667, 0.6667, 0.3877], ["C", 0.8333, 0.0, 0.3877], ["C", 0.6667, 0.1667, 0.3877], ["C", 0.8333, 0.5, 0.3877], ["C", 0.0, 0.8333, 0.3877], ["C", 0.0, 0.3333, 0.3877], ["Si", 0.1667, 0.6667, 0.3541], ["Si", 0.3333, 0.0, 0.3541], ["Si", 0.1667, 0.1667, 0.3541], ["Si", 0.3333, 0.5, 0.3541], ["Si", 0.5, 0.8333, 0.3541], ["Si", 0.5, 0.3333, 0.3541], ["Si", 0.6667, 0.6667, 0.3541], ["Si", 0.8333, 0.0, 0.3541], ["Si", 0.6667, 0.1667, 0.3541], ["Si", 0.8333, 0.5, 0.3541], ["Si", 0.0, 0.8333, 0.3541], ["Si", 0.0, 0.3333, 0.3541], ["C", 1.0, 0.5, 0.3429], ["C", 0.1667, 0.8333, 0.3429], ["C", 0.0, 0.0, 0.3429], ["C", 0.1667, 0.3333, 0.3429], ["C", 0.3333, 0.6667, 0.3429], ["C", 0.3333, 0.1667, 0.3429], ["C", 0.5, 0.5, 0.3429], ["C", 0.6667, 0.8333, 0.3429], ["C", 0.5, 1.0, 0.3429], ["C", 0.6667, 0.3333, 0.3429], ["C", 0.8333, 0.6667, 0.3429], ["C", 0.8333, 0.1667, 0.3429], ["Si", 1.0, 0.5, 0.3092], ["Si", 0.1667, 0.8333, 0.3092], ["Si", 0.0, 0.0, 0.3092], ["Si", 0.1667, 0.3333, 0.3092], ["Si", 0.3333, 0.6667, 0.3092], ["Si", 0.3333, 0.1667, 0.3092], ["Si", 0.5, 0.5, 0.3092], ["Si", 0.6667, 0.8333, 0.3092], ["Si", 0.5, 1.0, 0.3092], ["Si", 0.6667, 0.3333, 0.3092], ["Si", 0.8333, 0.6667, 0.3092], ["Si", 0.8333, 0.1667, 0.3092], ["C", 0.1667, 0.6667, 0.2979], ["C", 0.3333, 0.0, 0.2979], ["C", 0.1667, 0.1667, 0.2979], ["C", 0.3333, 0.5, 0.2979], ["C", 0.5, 0.8333, 0.2979], ["C", 0.5, 0.3333, 0.2979], ["C", 0.6667, 0.6667, 0.2979], ["C", 0.8333, 0.0, 0.2979], ["C", 0.6667, 0.1667, 0.2979], ["C", 0.8333, 0.5, 0.2979], ["C", 0.0, 0.8333, 0.2979], ["C", 0.0, 0.3333, 0.2979], ["H", 0.1667, 0.6667, 0.2788], ["H", 0.3333, 0.0, 0.2788], ["H", 0.1667, 0.1667, 0.2788], ["H", 0.3333, 0.5, 0.2788], ["H", 0.5, 0.8333, 0.2788], ["H", 0.5, 0.3333, 0.2788], ["H", 0.6667, 0.6667, 0.2788], ["H", 0.8333, 0.0, 0.2788], ["H", 0.6667, 0.1667, 0.2788], ["H", 0.8333, 0.5, 0.2788], ["H", 0.0, 0.8333, 0.2788], ["H", 0.0, 0.3333, 0.2788], ["Si", 0.0022, 0.4959, 0.9987], ["Si", 0.1699, 0.8304, 0.9985], ["Si", 0.9985, 0.0041, 0.0091], ["Si", 0.1681, 0.3365, 0.9988], ["Si", 0.3362, 0.6763, 0.0001], ["Si", 0.3266, 0.1563, 0.9989], ["Si", 0.4931, 0.4961, 0.999], ["Si", 0.6657, 0.8265, 0.9987], ["Si", 0.507, 0.0075, 0.9996], ["Si", 0.6665, 0.3407, 0.9987], ["Si", 0.8367, 0.6667, 0.998], ["Si", 0.8314, 0.1701, 0.9977], ["C", 0.1645, 0.6659, 0.0113], ["C", 0.333, 0.9961, 0.0111], ["C", 0.1681, 0.1698, 0.0119], ["C", 0.3322, 0.5036, 0.011], ["C", 0.5063, 0.8385, 0.0113], ["C", 0.493, 0.3287, 0.0104], ["C", 0.6669, 0.6613, 0.0105], ["C", 0.8293, 0.0005, 0.0108], ["C", 0.6705, 0.1743, 0.0111], ["C", 0.8373, 0.5033, 0.0106], ["C", 0.0023, 0.8362, 0.0105], ["C", 0.9997, 0.3299, 0.0108], ["Si", 0.1664, 0.6666, 0.0446], ["Si", 0.3338, 0.9991, 0.0445], ["Si", 0.1685, 0.1688, 0.0457], ["Si", 0.333, 0.501, 0.0445], ["Si", 0.5011, 0.834, 0.0446], ["Si", 0.4989, 0.3322, 0.0442], ["Si", 0.666, 0.6646, 0.0442], ["Si", 0.831, 0.0004, 0.0453], ["Si", 0.6678, 0.1689, 0.0444], ["Si", 0.8337, 0.5003, 0.0442], ["Si", 0.0005, 0.8322, 0.0452], ["Si", 0.9997, 0.3331, 0.0443], ["C", 0.1667, 0.5, 0.056], ["C", 0.3333, 0.8333, 0.056], ["C", 0.1667, 1.0, 0.056], ["C", 0.3333, 0.3333, 0.056], ["C", 0.5, 0.6667, 0.056], ["C", 0.5, 0.1667, 0.056], ["C", 0.6667, 0.5, 0.056], ["C", 0.8333, 0.8333, 0.056], ["C", 0.6667, 1.0, 0.056], ["C", 0.8333, 0.3333, 0.056], ["C", 0.0, 0.6667, 0.056], ["C", 0.0, 0.1667, 0.056], ["Si", 0.1667, 0.5, 0.0898], ["Si", 0.3333, 0.8333, 0.0898], ["Si", 0.1667, 1.0, 0.0898], ["Si", 0.3333, 0.3333, 0.0898], ["Si", 0.5, 0.6667, 0.0898], ["Si", 0.5, 0.1667, 0.0898], ["Si", 0.6667, 0.5, 0.0898], ["Si", 0.8333, 0.8333, 0.0898], ["Si", 0.6667, 1.0, 0.0898], ["Si", 0.8333, 0.3333, 0.0898], ["Si", 0.0, 0.6667, 0.0898], ["Si", 0.0, 0.1667, 0.0898], ["C", 0.1667, 0.6667, 0.1011], ["C", 0.3333, 0.0, 0.1011], ["C", 0.1667, 0.1667, 0.1011], ["C", 0.3333, 0.5, 0.1011], ["C", 0.5, 0.8333, 0.1011], ["C", 0.5, 0.3333, 0.1011], ["C", 0.6667, 0.6667, 0.1011], ["C", 0.8333, 0.0, 0.1011], ["C", 0.6667, 0.1667, 0.1011], ["C", 0.8333, 0.5, 0.1011], ["C", 0.0, 0.8333, 0.1011], ["C", 0.0, 0.3333, 0.1011], ["Si", 0.1667, 0.6667, 0.1347], ["Si", 0.3333, 0.0, 0.1347], ["Si", 0.1667, 0.1667, 0.1347], ["Si", 0.3333, 0.5, 0.1347], ["Si", 0.5, 0.8333, 0.1347], ["Si", 0.5, 0.3333, 0.1347], ["Si", 0.6667, 0.6667, 0.1347], ["Si", 0.8333, 0.0, 0.1347], ["Si", 0.6667, 0.1667, 0.1347], ["Si", 0.8333, 0.5, 0.1347], ["Si", 0.0, 0.8333, 0.1347], ["Si", 0.0, 0.3333, 0.1347], ["C", 1.0, 0.5, 0.1459], ["C", 0.1667, 0.8333, 0.1459], ["C", 0.0, 0.0, 0.1459], ["C", 0.1667, 0.3333, 0.1459], ["C", 0.3333, 0.6667, 0.1459], ["C", 0.3333, 0.1667, 0.1459], ["C", 0.5, 0.5, 0.1459], ["C", 0.6667, 0.8333, 0.1459], ["C", 0.5, 1.0, 0.1459], ["C", 0.6667, 0.3333, 0.1459], ["C", 0.8333, 0.6667, 0.1459], ["C", 0.8333, 0.1667, 0.1459], ["Si", 1.0, 0.5, 0.1796], ["Si", 0.1667, 0.8333, 0.1796], ["Si", 0.0, 0.0, 0.1796], ["Si", 0.1667, 0.3333, 0.1796], ["Si", 0.3333, 0.6667, 0.1796], ["Si", 0.3333, 0.1667, 0.1796], ["Si", 0.5, 0.5, 0.1796], ["Si", 0.6667, 0.8333, 0.1796], ["Si", 0.5, 1.0, 0.1796], ["Si", 0.6667, 0.3333, 0.1796], ["Si", 0.8333, 0.6667, 0.1796], ["Si", 0.8333, 0.1667, 0.1796], ["C", 0.1667, 0.6667, 0.1909], ["C", 0.3333, 0.0, 0.1909], ["C", 0.1667, 0.1667, 0.1909], ["C", 0.3333, 0.5, 0.1909], ["C", 0.5, 0.8333, 0.1909], ["C", 0.5, 0.3333, 0.1909], ["C", 0.6667, 0.6667, 0.1909], ["C", 0.8333, 0.0, 0.1909], ["C", 0.6667, 0.1667, 0.1909], ["C", 0.8333, 0.5, 0.1909], ["C", 0.0, 0.8333, 0.1909], ["C", 0.0, 0.3333, 0.1909], ["H", 0.1667, 0.6667, 0.21], ["H", 0.3333, 0.0, 0.21], ["H", 0.1667, 0.1667, 0.21], ["H", 0.3333, 0.5, 0.21], ["H", 0.5, 0.8333, 0.21], ["H", 0.5, 0.3333, 0.21], ["H", 0.6667, 0.6667, 0.21], ["H", 0.8333, 0.0, 0.21], ["H", 0.6667, 0.1667, 0.21], ["H", 0.8333, 0.5, 0.21], ["H", 0.0, 0.8333, 0.21], ["H", 0.0, 0.3333, 0.21], ["Ca", 0.7145, 0.9328, 0.9377], ["Ca", 0.4239, 0.1255, 0.684], ["O", 0.679, 0.8162, 0.9706], ["Ca", 0.2876, 0.2758, 0.6455], ["O", 0.2906, 0.631, 0.5712], ["Ca", 0.654, 0.2393, 0.738], ["O", 0.663, 0.6585, 0.5706], ["O", 0.5562, 0.6891, 0.9212], ["Ca", 0.353, 0.4939, 0.5425], ["Ca", 0.1864, 0.7276, 0.5961], ["O", 0.9657, 0.6098, 0.5729], ["O", 0.0654, 0.1706, 0.6226], ["O", 0.8287, 0.0036, 0.6731], ["O", 0.5162, 0.4946, 0.5192], ["O", 0.3876, 0.5101, 0.6224], ["Ca", 0.627, 0.9228, 0.6465], ["Ca", 0.6976, 0.3874, 0.8924], ["O", 0.8604, 0.1813, 0.5177], ["O", 0.9434, 0.2687, 0.5742], ["O", 0.4104, 0.8405, 0.6199], ["Ca", 0.8586, 0.4122, 0.5946], ["O", 0.5363, 0.7012, 0.6685], ["O", 0.8495, 0.3437, 0.7135], ["O", 0.907, 0.4206, 0.9132], ["Ca", 0.013, 0.2663, 0.9417], ["O", 0.313, 0.9673, 0.569], ["O", 0.8393, 0.6657, 0.5194], ["O", 0.2025, 0.0536, 0.6669], ["O", 0.5381, 0.0585, 0.7119], ["O", 0.2417, 0.6858, 0.9205], ["Ca", 0.5845, 0.3908, 0.7977], ["O", 0.6553, 0.2811, 0.5701], ["Ca", 0.7434, 0.785, 0.6906], ["Ca", 0.4557, 0.7931, 0.8983], ["Ca", 0.5204, 0.7234, 0.5929], ["O", 0.0095, 0.4799, 0.9704], ["O", 0.2381, 0.3863, 0.9187], ["O", 0.6606, 0.5941, 0.716], ["O", 0.7248, 0.1862, 0.6504], ["O", 0.9783, 0.9644, 0.5713], ["Ca", 0.3993, 0.8348, 0.5464], ["O", 0.5173, 0.0298, 0.9714], ["O", 0.1794, 0.8216, 0.5186], ["O", 0.9884, 0.9961, 0.5187], ["O", 0.5608, 0.002, 0.9206], ["Ca", 0.6109, 0.3036, 0.6378], ["O", 0.1786, 0.3292, 0.9702], ["Ca", 0.9871, 0.291, 0.647], ["Ca", 0.3465, 0.2919, 0.9445], ["Ca", 0.3458, 0.5708, 0.9454], ["O", 0.1132, 0.6693, 0.7102], ["O", 0.6654, 0.3653, 0.9704], ["O", 0.2847, 0.1233, 0.9709], ["Ca", 0.2071, 0.1005, 0.593], ["Ca", 0.6631, 0.5858, 0.9468], ["Ca", 0.751, 0.1444, 0.6901], ["O", 0.7449, 0.8382, 0.6213], ["Ca", 0.4387, 0.4963, 0.6917], ["Ca", 0.511, 0.0616, 0.5929], ["Ca", 0.9595, 0.6234, 0.6432], ["Ca", 0.4584, 0.4868, 0.8961], ["O", 0.666, 0.3289, 0.5188], ["Ca", 0.8629, 0.7325, 0.5943], ["Ca", 0.8415, 0.3337, 0.5428], ["O", 0.4983, 0.352, 0.6672], ["O", 0.253, 0.2867, 0.569], ["O", 0.3261, 0.6617, 0.5192], ["O", 0.3336, 0.8719, 0.6737], ["O", 0.5131, 0.5336, 0.8014], ["O", 0.5598, 0.3834, 0.9212], ["O", 0.6157, 0.9446, 0.5744], ["O", 0.3665, 0.5978, 0.8718], ["Ca", 0.9726, 0.9566, 0.6465], ["O", 0.1763, 0.3484, 0.5179], ["Ca", 0.1487, 0.4959, 0.8955], ["Ca", 0.5232, 0.5338, 0.7487], ["O", 0.5062, 0.0126, 0.5192], ["Ca", 0.6916, 0.021, 0.5383], ["Ca", 0.3586, 0.8816, 0.9465], ["O", 0.8639, 0.6875, 0.9691], ["Ca", 0.2908, 0.9458, 0.6388], ["O", 0.9837, 0.4837, 0.5164], ["Ca", 0.8588, 0.0469, 0.5938], ["Ca", 0.8068, 0.8161, 0.5419], ["Ca", 0.1153, 0.4618, 0.7091], ["Ca", 0.6629, 0.2099, 0.9451], ["Ca", 0.4758, 0.1799, 0.5419], ["O", 0.6549, 0.8356, 0.5182], ["O", 0.5883, 0.4633, 0.8646], ["Ca", 0.0325, 0.9409, 0.9594], ["O", 0.4005, 0.156, 0.6195], ["Ca", 0.8539, 0.5582, 0.7082], ["O", 0.7628, 0.5202, 0.6221], ["Ca", 0.6103, 0.6, 0.6378], ["Ca", 0.3069, 0.6218, 0.647], ["Ca", 0.4908, 0.5593, 0.8415], ["Ca", 0.1847, 0.403, 0.5951], ["Ca", 0.0192, 0.6077, 0.9416], ["O", 0.1883, 0.4123, 0.6719], ["O", 0.5832, 0.3626, 0.7597], ["Ca", 0.1134, 0.6299, 0.5418], ["O", 0.305, 0.1474, 0.5181], ["O", 0.956, 0.0375, 0.935], ["Ca", 0.6803, 0.5019, 0.546], ["O", 0.901, 0.7209, 0.6752], ["O", 0.341, 0.707, 0.9722], ["O", 0.8235, 0.1619, 0.9688], ["O", 0.4758, 0.4904, 0.9701], ["O", 0.0677, 0.506, 0.6241], ["Ca", 0.0539, 0.1906, 0.5448], ["Ca", 0.3772, 0.7908, 0.7079], ["Ca", 0.1261, 0.8498, 0.6893], ["O", 0.1569, 0.8237, 0.9693], ["O", 0.0702, 0.8267, 0.6213], ["O", 0.3536, 0.5671, 0.7225], ["Ca", 0.1445, 0.9634, 0.5413]]}, "structure_after_r2scan": {"lattice_angstrom": [[9.228, 5.328, 0.0], [-9.228, 5.328, 0.0], [0.0, 0.0, 56.063]], "sites_fractional": [["Si", 0.9974, 0.4935, 0.4884], ["Si", 0.1695, 0.8343, 0.4893], ["Si", 0.9977, 0.0011, 0.489], ["Si", 0.1688, 0.3354, 0.4888], ["Si", 0.332, 0.6663, 0.4897], ["Si", 0.3291, 0.1663, 0.4887], ["Si", 0.5013, 0.4986, 0.4899], ["Si", 0.6647, 0.8291, 0.4884], ["Si", 0.5013, 0.0019, 0.489], ["Si", 0.6654, 0.334, 0.489], ["Si", 0.8363, 0.664, 0.4901], ["Si", 0.8361, 0.1673, 0.4888], ["C", 0.1647, 0.6651, 0.4782], ["C", 0.3343, 0.0005, 0.4779], ["C", 0.1643, 0.1664, 0.4774], ["C", 0.3363, 0.5022, 0.478], ["C", 0.4989, 0.8334, 0.4781], ["C", 0.4983, 0.3319, 0.4779], ["C", 0.6689, 0.6643, 0.4782], ["C", 0.8312, 0.9986, 0.4776], ["C", 0.6683, 0.1678, 0.4781], ["C", 0.8328, 0.4986, 0.4777], ["C", 0.0013, 0.8338, 0.4787], ["C", 0.0008, 0.3312, 0.4771], ["Si", 0.1663, 0.6663, 0.4443], ["Si", 0.3335, 0.9999, 0.4441], ["Si", 0.1661, 0.1666, 0.444], ["Si", 0.3342, 0.5006, 0.4443], ["Si", 0.4995, 0.8332, 0.4442], ["Si", 0.4996, 0.3332, 0.4442], ["Si", 0.6672, 0.6658, 0.4443], ["Si", 0.8331, 1.0, 0.444], ["Si", 0.667, 0.1669, 0.4442], ["Si", 0.833, 0.4999, 0.4441], ["Si", 0.0001, 0.8332, 0.4444], ["Si", 0.0001, 0.3327, 0.4438], ["C", 0.1667, 0.5, 0.4328], ["C", 0.3333, 0.8333, 0.4328], ["C", 0.1667, 1.0, 0.4328], ["C", 0.3333, 0.3333, 0.4328], ["C", 0.5, 0.6667, 0.4328], ["C", 0.5, 0.1667, 0.4328], ["C", 0.6667, 0.5, 0.4328], ["C", 0.8333, 0.8333, 0.4328], ["C", 0.6667, 1.0, 0.4328], ["C", 0.8333, 0.3333, 0.4328], ["C", 0.0, 0.6667, 0.4328], ["C", 0.0, 0.1667, 0.4328], ["Si", 0.1667, 0.5, 0.399], ["Si", 0.3333, 0.8333, 0.399], ["Si", 0.1667, 1.0, 0.399], ["Si", 0.3333, 0.3333, 0.399], ["Si", 0.5, 0.6667, 0.399], ["Si", 0.5, 0.1667, 0.399], ["Si", 0.6667, 0.5, 0.399], ["Si", 0.8333, 0.8333, 0.399], ["Si", 0.6667, 1.0, 0.399], ["Si", 0.8333, 0.3333, 0.399], ["Si", 0.0, 0.6667, 0.399], ["Si", 0.0, 0.1667, 0.399], ["C", 0.1667, 0.6667, 0.3877], ["C", 0.3333, 0.0, 0.3877], ["C", 0.1667, 0.1667, 0.3877], ["C", 0.3333, 0.5, 0.3877], ["C", 0.5, 0.8333, 0.3877], ["C", 0.5, 0.3333, 0.3877], ["C", 0.6667, 0.6667, 0.3877], ["C", 0.8333, 0.0, 0.3877], ["C", 0.6667, 0.1667, 0.3877], ["C", 0.8333, 0.5, 0.3877], ["C", 0.0, 0.8333, 0.3877], ["C", 0.0, 0.3333, 0.3877], ["Si", 0.1667, 0.6667, 0.3541], ["Si", 0.3333, 0.0, 0.3541], ["Si", 0.1667, 0.1667, 0.3541], ["Si", 0.3333, 0.5, 0.3541], ["Si", 0.5, 0.8333, 0.3541], ["Si", 0.5, 0.3333, 0.3541], ["Si", 0.6667, 0.6667, 0.3541], ["Si", 0.8333, 0.0, 0.3541], ["Si", 0.6667, 0.1667, 0.3541], ["Si", 0.8333, 0.5, 0.3541], ["Si", 0.0, 0.8333, 0.3541], ["Si", 0.0, 0.3333, 0.3541], ["C", 1.0, 0.5, 0.3429], ["C", 0.1667, 0.8333, 0.3429], ["C", 0.0, 0.0, 0.3429], ["C", 0.1667, 0.3333, 0.3429], ["C", 0.3333, 0.6667, 0.3429], ["C", 0.3333, 0.1667, 0.3429], ["C", 0.5, 0.5, 0.3429], ["C", 0.6667, 0.8333, 0.3429], ["C", 0.5, 1.0, 0.3429], ["C", 0.6667, 0.3333, 0.3429], ["C", 0.8333, 0.6667, 0.3429], ["C", 0.8333, 0.1667, 0.3429], ["Si", 1.0, 0.5, 0.3092], ["Si", 0.1667, 0.8333, 0.3092], ["Si", 0.0, 0.0, 0.3092], ["Si", 0.1667, 0.3333, 0.3092], ["Si", 0.3333, 0.6667, 0.3092], ["Si", 0.3333, 0.1667, 0.3092], ["Si", 0.5, 0.5, 0.3092], ["Si", 0.6667, 0.8333, 0.3092], ["Si", 0.5, 1.0, 0.3092], ["Si", 0.6667, 0.3333, 0.3092], ["Si", 0.8333, 0.6667, 0.3092], ["Si", 0.8333, 0.1667, 0.3092], ["C", 0.1667, 0.6667, 0.2979], ["C", 0.3333, 0.0, 0.2979], ["C", 0.1667, 0.1667, 0.2979], ["C", 0.3333, 0.5, 0.2979], ["C", 0.5, 0.8333, 0.2979], ["C", 0.5, 0.3333, 0.2979], ["C", 0.6667, 0.6667, 0.2979], ["C", 0.8333, 0.0, 0.2979], ["C", 0.6667, 0.1667, 0.2979], ["C", 0.8333, 0.5, 0.2979], ["C", 0.0, 0.8333, 0.2979], ["C", 0.0, 0.3333, 0.2979], ["H", 0.1667, 0.6667, 0.2788], ["H", 0.3333, 0.0, 0.2788], ["H", 0.1667, 0.1667, 0.2788], ["H", 0.3333, 0.5, 0.2788], ["H", 0.5, 0.8333, 0.2788], ["H", 0.5, 0.3333, 0.2788], ["H", 0.6667, 0.6667, 0.2788], ["H", 0.8333, 0.0, 0.2788], ["H", 0.6667, 0.1667, 0.2788], ["H", 0.8333, 0.5, 0.2788], ["H", 0.0, 0.8333, 0.2788], ["H", 0.0, 0.3333, 0.2788], ["Si", 0.0019, 0.4944, 0.9989], ["Si", 0.1685, 0.8298, 0.999], ["Si", 0.9985, 0.0032, 0.0093], ["Si", 0.1696, 0.3362, 0.9989], ["Si", 0.3358, 0.6769, 0.0002], ["Si", 0.3284, 0.1563, 0.9988], ["Si", 0.4946, 0.4979, 0.9991], ["Si", 0.6664, 0.8261, 0.9991], ["Si", 0.5085, 0.0051, 0.9999], ["Si", 0.6647, 0.3401, 0.9988], ["Si", 0.8364, 0.666, 0.9983], ["Si", 0.8332, 0.1691, 0.9984], ["C", 0.1637, 0.6649, 0.0112], ["C", 0.3345, 0.9959, 0.0107], ["C", 0.1687, 0.1686, 0.0113], ["C", 0.3328, 0.5042, 0.0106], ["C", 0.5066, 0.8371, 0.0114], ["C", 0.4929, 0.3295, 0.0103], ["C", 0.6674, 0.6614, 0.0104], ["C", 0.8293, 0.9995, 0.0109], ["C", 0.6709, 0.1739, 0.0108], ["C", 0.8369, 0.502, 0.0103], ["C", 0.0016, 0.8352, 0.0106], ["C", 0.0011, 0.3295, 0.0107], ["Si", 0.1663, 0.6663, 0.0446], ["Si", 0.3343, 0.9991, 0.0445], ["Si", 0.1685, 0.1686, 0.0457], ["Si", 0.3329, 0.5012, 0.0444], ["Si", 0.5011, 0.8336, 0.0447], ["Si", 0.4987, 0.3322, 0.0442], ["Si", 0.6659, 0.6643, 0.0443], ["Si", 0.831, 0.0001, 0.0456], ["Si", 0.668, 0.169, 0.0444], ["Si", 0.8335, 0.5, 0.0442], ["Si", 0.0002, 0.832, 0.0455], ["Si", 0.0, 0.3331, 0.0444], ["C", 0.1667, 0.5, 0.056], ["C", 0.3333, 0.8333, 0.056], ["C", 0.1667, 1.0, 0.056], ["C", 0.3333, 0.3333, 0.056], ["C", 0.5, 0.6667, 0.056], ["C", 0.5, 0.1667, 0.056], ["C", 0.6667, 0.5, 0.056], ["C", 0.8333, 0.8333, 0.056], ["C", 0.6667, 1.0, 0.056], ["C", 0.8333, 0.3333, 0.056], ["C", 0.0, 0.6667, 0.056], ["C", 0.0, 0.1667, 0.056], ["Si", 0.1667, 0.5, 0.0898], ["Si", 0.3333, 0.8333, 0.0898], ["Si", 0.1667, 1.0, 0.0898], ["Si", 0.3333, 0.3333, 0.0898], ["Si", 0.5, 0.6667, 0.0898], ["Si", 0.5, 0.1667, 0.0898], ["Si", 0.6667, 0.5, 0.0898], ["Si", 0.8333, 0.8333, 0.0898], ["Si", 0.6667, 1.0, 0.0898], ["Si", 0.8333, 0.3333, 0.0898], ["Si", 0.0, 0.6667, 0.0898], ["Si", 0.0, 0.1667, 0.0898], ["C", 0.1667, 0.6667, 0.1011], ["C", 0.3333, 0.0, 0.1011], ["C", 0.1667, 0.1667, 0.1011], ["C", 0.3333, 0.5, 0.1011], ["C", 0.5, 0.8333, 0.1011], ["C", 0.5, 0.3333, 0.1011], ["C", 0.6667, 0.6667, 0.1011], ["C", 0.8333, 0.0, 0.1011], ["C", 0.6667, 0.1667, 0.1011], ["C", 0.8333, 0.5, 0.1011], ["C", 0.0, 0.8333, 0.1011], ["C", 0.0, 0.3333, 0.1011], ["Si", 0.1667, 0.6667, 0.1347], ["Si", 0.3333, 0.0, 0.1347], ["Si", 0.1667, 0.1667, 0.1347], ["Si", 0.3333, 0.5, 0.1347], ["Si", 0.5, 0.8333, 0.1347], ["Si", 0.5, 0.3333, 0.1347], ["Si", 0.6667, 0.6667, 0.1347], ["Si", 0.8333, 0.0, 0.1347], ["Si", 0.6667, 0.1667, 0.1347], ["Si", 0.8333, 0.5, 0.1347], ["Si", 0.0, 0.8333, 0.1347], ["Si", 0.0, 0.3333, 0.1347], ["C", 1.0, 0.5, 0.1459], ["C", 0.1667, 0.8333, 0.1459], ["C", 0.0, 0.0, 0.1459], ["C", 0.1667, 0.3333, 0.1459], ["C", 0.3333, 0.6667, 0.1459], ["C", 0.3333, 0.1667, 0.1459], ["C", 0.5, 0.5, 0.1459], ["C", 0.6667, 0.8333, 0.1459], ["C", 0.5, 1.0, 0.1459], ["C", 0.6667, 0.3333, 0.1459], ["C", 0.8333, 0.6667, 0.1459], ["C", 0.8333, 0.1667, 0.1459], ["Si", 1.0, 0.5, 0.1796], ["Si", 0.1667, 0.8333, 0.1796], ["Si", 0.0, 0.0, 0.1796], ["Si", 0.1667, 0.3333, 0.1796], ["Si", 0.3333, 0.6667, 0.1796], ["Si", 0.3333, 0.1667, 0.1796], ["Si", 0.5, 0.5, 0.1796], ["Si", 0.6667, 0.8333, 0.1796], ["Si", 0.5, 1.0, 0.1796], ["Si", 0.6667, 0.3333, 0.1796], ["Si", 0.8333, 0.6667, 0.1796], ["Si", 0.8333, 0.1667, 0.1796], ["C", 0.1667, 0.6667, 0.1909], ["C", 0.3333, 0.0, 0.1909], ["C", 0.1667, 0.1667, 0.1909], ["C", 0.3333, 0.5, 0.1909], ["C", 0.5, 0.8333, 0.1909], ["C", 0.5, 0.3333, 0.1909], ["C", 0.6667, 0.6667, 0.1909], ["C", 0.8333, 0.0, 0.1909], ["C", 0.6667, 0.1667, 0.1909], ["C", 0.8333, 0.5, 0.1909], ["C", 0.0, 0.8333, 0.1909], ["C", 0.0, 0.3333, 0.1909], ["H", 0.1667, 0.6667, 0.21], ["H", 0.3333, 0.0, 0.21], ["H", 0.1667, 0.1667, 0.21], ["H", 0.3333, 0.5, 0.21], ["H", 0.5, 0.8333, 0.21], ["H", 0.5, 0.3333, 0.21], ["H", 0.6667, 0.6667, 0.21], ["H", 0.8333, 0.0, 0.21], ["H", 0.6667, 0.1667, 0.21], ["H", 0.8333, 0.5, 0.21], ["H", 0.0, 0.8333, 0.21], ["H", 0.0, 0.3333, 0.21], ["Ca", 0.7097, 0.9432, 0.9395], ["Ca", 0.4046, 0.1694, 0.685], ["O", 0.6816, 0.8164, 0.9706], ["Ca", 0.2681, 0.3115, 0.6456], ["O", 0.2702, 0.6502, 0.5723], ["Ca", 0.6482, 0.2832, 0.7407], ["O", 0.6485, 0.6829, 0.5696], ["O", 0.5489, 0.7014, 0.9207], ["Ca", 0.3398, 0.5024, 0.5414], ["Ca", 0.1713, 0.7581, 0.5956], ["O", 0.945, 0.646, 0.5739], ["O", 0.0452, 0.199, 0.6232], ["O", 0.8011, 0.0343, 0.675], ["O", 0.5062, 0.4955, 0.5191], ["O", 0.3738, 0.5408, 0.6229], ["Ca", 0.6058, 0.9512, 0.6467], ["Ca", 0.7049, 0.3754, 0.8958], ["O", 0.8411, 0.169, 0.5186], ["O", 0.9326, 0.2981, 0.5758], ["O", 0.3894, 0.869, 0.6217], ["Ca", 0.8436, 0.4422, 0.5944], ["O", 0.5181, 0.7334, 0.6691], ["O", 0.8296, 0.3823, 0.7132], ["O", 0.9071, 0.4234, 0.9133], ["Ca", 0.0183, 0.2636, 0.9421], ["O", 0.2971, 0.9827, 0.5699], ["O", 0.8467, 0.6592, 0.5198], ["O", 0.1814, 0.0963, 0.6678], ["O", 0.5193, 0.1091, 0.714], ["O", 0.2379, 0.6948, 0.9213], ["Ca", 0.5889, 0.4363, 0.8096], ["O", 0.6434, 0.3068, 0.5707], ["Ca", 0.7166, 0.8192, 0.6925], ["Ca", 0.449, 0.8076, 0.8994], ["Ca", 0.5039, 0.7441, 0.5924], ["O", 0.0073, 0.4755, 0.9703], ["O", 0.2426, 0.3945, 0.9176], ["O", 0.6433, 0.6259, 0.7199], ["O", 0.7048, 0.2204, 0.6501], ["O", 0.9617, 0.9886, 0.5711], ["Ca", 0.3631, 0.8364, 0.5449], ["O", 0.5264, 0.0226, 0.9713], ["O", 0.1798, 0.8398, 0.5191], ["O", 0.9892, 0.0029, 0.5184], ["O", 0.5612, 0.021, 0.9199], ["Ca", 0.5892, 0.3364, 0.6371], ["O", 0.1836, 0.3297, 0.9699], ["Ca", 0.9675, 0.3242, 0.6464], ["Ca", 0.3661, 0.3037, 0.9454], ["Ca", 0.3392, 0.571, 0.9462], ["O", 0.0802, 0.7109, 0.71], ["O", 0.6574, 0.36, 0.9703], ["O", 0.2932, 0.1255, 0.9701], ["Ca", 0.1859, 0.1215, 0.5936], ["Ca", 0.6658, 0.6155, 0.9466], ["Ca", 0.7252, 0.1815, 0.6901], ["O", 0.7263, 0.869, 0.622], ["Ca", 0.4149, 0.5374, 0.6939], ["Ca", 0.494, 0.0838, 0.5934], ["Ca", 0.9414, 0.6572, 0.6431], ["Ca", 0.4554, 0.5027, 0.8947], ["O", 0.6622, 0.3357, 0.5185], ["Ca", 0.8408, 0.7603, 0.5951], ["Ca", 0.8232, 0.3255, 0.5421], ["O", 0.4836, 0.3949, 0.6673], ["O", 0.2313, 0.3041, 0.5695], ["O", 0.3266, 0.6702, 0.5188], ["O", 0.3142, 0.9233, 0.6761], ["O", 0.5169, 0.5799, 0.7991], ["O", 0.5696, 0.4143, 0.9183], ["O", 0.6013, 0.9722, 0.5755], ["O", 0.3584, 0.6172, 0.8719], ["Ca", 0.9485, 0.988, 0.647], ["O", 0.1733, 0.343, 0.5175], ["Ca", 0.1451, 0.5061, 0.8968], ["Ca", 0.5501, 0.5633, 0.7591], ["O", 0.5067, 0.0103, 0.519], ["Ca", 0.6753, 0.9912, 0.5383], ["Ca", 0.3525, 0.8892, 0.948], ["O", 0.8626, 0.6869, 0.969], ["Ca", 0.272, 0.9783, 0.6397], ["O", 0.9854, 0.4739, 0.5173], ["Ca", 0.8417, 0.0738, 0.5938], ["Ca", 0.8202, 0.8179, 0.541], ["Ca", 0.0909, 0.5058, 0.7077], ["Ca", 0.6748, 0.2097, 0.948], ["Ca", 0.4817, 0.1792, 0.5406], ["O", 0.6619, 0.823, 0.5174], ["O", 0.5591, 0.469, 0.8497], ["Ca", 0.0317, 0.947, 0.9604], ["O", 0.3799, 0.1837, 0.6201], ["Ca", 0.8283, 0.5929, 0.707], ["O", 0.7455, 0.5528, 0.6224], ["Ca", 0.5944, 0.631, 0.6402], ["Ca", 0.2872, 0.6485, 0.6461], ["Ca", 0.4621, 0.5946, 0.8382], ["Ca", 0.1666, 0.4283, 0.5941], ["Ca", 0.0125, 0.6144, 0.9441], ["O", 0.1641, 0.4456, 0.6714], ["O", 0.6037, 0.3962, 0.7692], ["Ca", 0.0579, 0.6458, 0.5405], ["O", 0.3156, 0.159, 0.5177], ["O", 0.9487, 0.0321, 0.9345], ["Ca", 0.6582, 0.5061, 0.5468], ["O", 0.873, 0.7587, 0.6746], ["O", 0.34, 0.7111, 0.9722], ["O", 0.8299, 0.1595, 0.9691], ["O", 0.4807, 0.4973, 0.9698], ["O", 0.0496, 0.5393, 0.6247], ["Ca", 0.0361, 0.2022, 0.5445], ["Ca", 0.348, 0.8378, 0.7101], ["Ca", 0.098, 0.893, 0.6895], ["O", 0.1521, 0.8238, 0.9697], ["O", 0.0522, 0.8617, 0.6222], ["O", 0.3195, 0.6215, 0.7194], ["Ca", 0.153, 0.9968, 0.5409]]}, "definitions": "The barrier for holes is the channel's valence edge less the insulator's, and that for electrons is the insulator's conduction edge less the channel's. By our own rule, the glass's valence edge passes over one filled level for every 20 anions, which in oxides usually puts it 0.2 to 0.7 eV under the highest, and with nitrogen can put it further. Its conduction edge passes over up to as many empty levels that are spread over fewer than ten atoms.", "notes_on_the_results": {"why_null": "Most of this design's stacks have no gap, so charge can cross their interfaces and pin the line-up. The mean barriers are left null, as are those of each stack with no gap."}, "run_times": ["r²SCAN and HSE06 on the channel's crystal (8 atoms): 8 s on 16 vCPUs (Intel Xeon).", "melt, quench and vibrations of the glass with PET-MAD, 6 runs (112 atoms): 1,870 to 2,284 s each on 4 vCPUs (AMD EPYC).", "r²SCAN relaxation of the glass in the DFT code, 6 runs (112 atoms): 133 to 741 s each on 16 vCPUs (AMD EPYC).", "levels of the glass in the DFT code, once with HSE06 and twice with dielectric-dependent PBE0, 6 runs (112 atoms): 326 to 710 s each on 16 vCPUs (AMD EPYC, Intel Xeon).", "melt and quench of the insulator on the channel with PET-MAD, 10 runs (284 atoms): 600 to 3,701 s each on 16 vCPUs (AMD EPYC, Intel Xeon).", "r²SCAN relaxation of the stack in the DFT code, 10 runs (380 atoms): 339 to 918 s each on 16 vCPUs (AMD EPYC, Intel Xeon)."]}